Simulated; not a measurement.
{"formula": "C32H26O8", "space_group": "P-1", "property": "relaxed structure and formation energy", "method": {"name": "r²SCAN+rVV10", "program": "dft", "known_error": "On molecular and organic crystals with hydrogen in our tests, none with a Hubbard U, it put 14 formation energies 0.1 eV per atom below their measured enthalpies, and made volumes 5% too small, on average. Its competing phases and elements may have used any of our builds. Put on one zero, their energies agreed within 0.13 meV per atom in nine of ten, but about one magnetic run in fifty ended in another state."}, "notes": ["The hull is built from a list of measured and predicted phases of these elements, in the same method. Most of those were relaxed by a learned potential and then loosely by DFT, which in a few left the potential's cell as it was.", "The formation energy leaves out zero-point energy, which matters with so much hydrogen.", "The cohesive energy is relative to free atoms, and not to free molecules.", "An organic compound can lie far above the hull and still keep, since its bonds change only over high barriers.", "The groups are judged by their atoms' distances, and leave out bonds to metals.", "A label such as C1 counts that element's sites, in the structure's order.", "The formation energy is relative to graphite, H₂ molecules and O₂ molecules.", "Our list of phases has no other structure of this formula, so none was compared."], "caution": "Some of these results are doubtful; see the notes after them.", "values": {"formation_energy_eV_per_atom": -0.23, "energy_above_hull_meV_per_atom": 207, "cohesive_energy_eV_per_atom": 5.23, "band_gap_eV": 1.84, "gap_is_direct": false, "least_direct_gap_eV": 1.89, "density_g_per_cm3": 1.51, "volume_Å3_per_atom": 8.98, "magnetic_order": "none", "covalent_groups_of_non_metals_per_formula_unit": {"C32H26O8": 1}, "dimensions_of_bonding": 0, "is_polar": false, "nearest_neighbours_Å": {"H–O": 1.0, "C–H": 1.08, "C–O": 1.23, "C–C": 1.37}, "neighbours": {"C1, C7 and C15": "3 C at 1.40 to 1.48 Å", "C2": "2 H at 1.09 Å (108° apart), 1 O at 1.46 Å and 1 C at 1.50 Å (O–C–C 106°)", "C3, C13 and C16": "2 C at 1.37 to 1.42 Å and 1 O at 1.34 to 1.37 Å", "C4, C5, C6, C8, C10, C12 and C14": "1 H at 1.08 to 1.09 Å and 2 C at 1.37 to 1.42 Å (C–C–C 120 to 121°)", "C9": "3 H at 1.09 Å and 1 C at 1.50 Å", "C11": "2 O at 1.23 and 1.32 Å (122° apart) and 1 C at 1.48 Å", "H1, H2, H3, H4, H5, H6, H7, H8, H9, H10, H11 and H13": "1 C at 1.08 to 1.09 Å", "H12": "1 O at 1.00 Å, facing 1 O at 1.59 Å (O–H···O 151°)", "O1 and O2": "2 C at 1.32 to 1.46 Å (116 to 121° apart)", "O3": "1 C at 1.23 Å", "O4": "1 H at 1.00 Å and 1 C at 1.34 Å"}, "lowest_mixture_of_other_formulas": [{"formula": "C", "share_of_atoms": 0.447}, {"formula": "H2O", "space_group": "R-3", "share_of_atoms": 0.364, "formation_energy_eV_per_atom": -1.067, "structure_is_from": "the Materials Project"}, {"formula": "CH4", "space_group": "I-43m", "share_of_atoms": 0.189, "formation_energy_eV_per_atom": -0.258, "structure_is_from": "the Materials Project"}], "energy_above_that_mixture_meV_per_atom": 207}, "structure": {"cell": {"a": 6.089, "b": 9.508, "c": 11.159, "alpha": 68.54, "beta": 80.27, "gamma": 85.92}, "sites": [["C", "2i", 0.0396, 0.0689, 0.1143], ["C", "2i", 0.0552, 0.7664, 0.6334], ["C", "2i", 0.0668, 0.2254, 0.7148], ["C", "2i", 0.0884, 0.2169, 0.0256], ["C", "2i", 0.0759, 0.6742, 0.9991], ["C", "2i", 0.1537, 0.8097, 0.2214], ["C", "2i", 0.1831, 0.9677, 0.8197], ["C", "2i", 0.2045, 0.9535, 0.1379], ["C", "2i", 0.2367, 0.86, 0.5326], ["C", "2i", 0.2328, 0.1178, 0.7336], ["C", "2i", 0.2357, 0.3859, 0.364], ["C", "2i", 0.2944, 0.7089, 0.9323], ["C", "2i", 0.3008, 0.4271, 0.568], ["C", "2i", 0.3469, 0.8516, 0.8439], ["C", "2i", 0.3624, 0.4464, 0.4361], ["C", "2i", 0.4367, 0.4779, 0.6326], ["H", "2i", 0.0604, 0.1672, 0.3219], ["H", "2i", 0.0389, 0.5625, 0.071], ["H", "2i", 0.1193, 0.674, 0.7113], ["H", "2i", 0.1671, 0.9478, 0.4537], ["H", "2i", 0.2569, 0.2422, 0.974], ["H", "2i", 0.2785, 0.7206, 0.2373], ["H", "2i", 0.3336, 0.9133, 0.5778], ["H", "2i", 0.3472, 0.789, 0.4907], ["H", "2i", 0.3732, 0.9803, 0.0873], ["H", "2i", 0.4024, 0.1462, 0.6849], ["H", "2i", 0.4241, 0.6227, 0.951], ["H", "2i", 0.4831, 0.4998, 0.7863], ["H", "2i", 0.516, 0.8767, 0.7928], ["O", "2i", 0.0681, 0.2979, 0.4351], ["O", "2i", 0.0954, 0.3742, 0.6343], ["O", "2i", 0.2888, 0.4116, 0.2465], ["O", "2i", 0.3664, 0.4548, 0.7587]], "relaxed_in": "r²SCAN+rVV10", "before_relaxation": {"source": "a measured one from the Crystallography Open Database", "space_group": "P-1", "cell": {"a": 6.169, "b": 9.719, "c": 11.357, "alpha": 67.53, "beta": 80.01, "gamma": 86.41}, "sites": [["C", "2i", 0.0303, 0.0665, 0.1168], ["C", "2i", 0.0463, 0.7609, 0.6326], ["C", "2i", 0.0706, 0.2252, 0.7134], ["C", "2i", 0.0752, 0.2147, 0.0295], ["C", "2i", 0.0865, 0.6812, 0.9908], ["C", "2i", 0.1452, 0.8119, 0.2208], ["C", "2i", 0.1867, 0.9728, 0.8148], ["C", "2i", 0.1931, 0.9547, 0.1379], ["C", "2i", 0.2258, 0.8546, 0.5325], ["C", "2i", 0.2337, 0.1227, 0.7292], ["C", "2i", 0.2391, 0.392, 0.3637], ["C", "2i", 0.3007, 0.719, 0.923], ["C", "2i", 0.3021, 0.428, 0.5662], ["C", "2i", 0.3497, 0.8613, 0.8359], ["C", "2i", 0.3653, 0.4492, 0.4356], ["C", "2i", 0.4356, 0.4761, 0.6302], ["H", "2i", 0.051, 0.1778, 0.3282], ["H", "2i", 0.0543, 0.5825, 0.0511], ["H", "2i", 0.1092, 0.6801, 0.7017], ["H", "2i", 0.1612, 0.9295, 0.4619], ["H", "2i", 0.2204, 0.2419, 0.9843], ["H", "2i", 0.2568, 0.7381, 0.234], ["H", "2i", 0.3079, 0.9044, 0.5715], ["H", "2i", 0.3258, 0.7911, 0.4986], ["H", "2i", 0.3392, 0.9796, 0.0934], ["H", "2i", 0.3784, 0.1507, 0.6834], ["H", "2i", 0.4128, 0.6456, 0.9374], ["H", "2i", 0.471, 0.493, 0.787], ["H", "2i", 0.4949, 0.885, 0.7893], ["O", "2i", 0.0761, 0.3007, 0.4349], ["O", "2i", 0.0962, 0.3736, 0.632], ["O", "2i", 0.2894, 0.4223, 0.2474], ["O", "2i", 0.3601, 0.45, 0.7564]]}}, "measured": ["Measured at 150 K: a = 6.169 Å, b = 9.719 Å, c = 11.357 Å, α = 67.53°, β = 80.01° and γ = 86.41° (Benniston et al., Organic letters, 2012; COD 1516094). The relaxed volume is 4.4% smaller. In the measured cell, the relaxed fractional coordinates put every atom but H within 0.12 Å of its measured place, and every H within 0.25 Å. A measured place of H is often rough, above all where it was found with X-rays, which hardly see H and put it too near the atom that it is bonded to."], "notes_on_the_results": {"notes": ["DFT reaches this structure both by itself and after a learned potential has taken the relaxation's first steps. No distortion of lower symmetry was looked for, except any that an order of spins or orbitals brings, so the crystal may be unstable against one.", "The strongest bonds, judged by their lengths, form separate C₃₂H₂₆O₈ groups, and the shortest contact between those is H–H at 2.19 Å. Between atoms other than H it is C–O at 2.94 Å.", "No moments survive from a start with parallel spins.", "The band gap is indirect, from the zone-boundary point k = (0, 0, 0.5) to the zone-boundary point k = (0.5, 0.5, 0.5). The least direct gap lies at the zone-boundary point k = (0.5, 0, 0). Here k is in the reciprocal axes of the conventional cell.", "In our tests on crystals of molecules, so narrow a gap in r²SCAN+rVV10 was typically 25 to 40% narrower than HSE06's, which may itself be too narrow."]}, "run_times": {"relaxation_and_ground_state": ["The learned potential PET-MAD, first guess at the structure, which DFT may not use (66 atoms): 56 s on 4 vCPUs (AMD EPYC).", "r²SCAN+rVV10 single point, 2 runs (66 atoms, 16 k-points, spin-polarised): 13 to 19 s each on 16 vCPUs (Intel Xeon).", "r²SCAN+rVV10 relaxation, 5 runs (66 atoms): from 11 s (16 k-points, 2 steps) to 38 s (72 k-points, 2 steps) on 16 vCPUs, summing to 1.9 min.", "r²SCAN+rVV10 single point with band energies, 2 runs (66 atoms, 16 k-points): 20 s (bands at 51 k-points) and 48 s (bands at 82 k-points) on 16 vCPUs (Intel Xeon).", "Together these used 61 vCPU-minutes."]}}